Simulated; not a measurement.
{"defect": "a vacancy of N", "place": "2.4 Å into the amorphous Si₃N₄ from interface 1, Si(111) under Si₃N₄", "stack": "Si₃N₄ on Si(111)", "series": ["the N vacancy in a stack of Si₃N₄ on Si(111), by its depth at interface 1, Si(111) under Si₃N₄"], "model": "The clean cell has 280 atoms and is 11.5 × 13.3 Å in the plane. It repeats 15 Å of Si and 12 Å of amorphous Si₃N₄, with no vacuum. In the plane the Si has r²SCAN's lattice constant (a = 5.444 Å). The film is one small network of about 2.8 g/cm³, which stands in for the glass. 15% of its atoms are H, which its band edges and permittivity leave out. The channel's atoms with one, two and three bonds to N number 11, 0 and 0 at interface 1, and 11, 0 and 0 at interface 2. The cell has one twofold N atom and one fourfold N atom. The cell is one of 48 networks that were annealed by switching bonds under a model of springs, with 25 H atoms on chosen sorts of site. The learned potential PET-MAD relaxed the lowest, and r²SCAN chose among eight for a low energy, a clean gap, a small field in the channel and a usual density. The cell was aged until 47 anneals and pushes with PET-MAD proposed nothing that r²SCAN put 0.01 eV lower. r²SCAN then relaxed its atoms and its period. A real interface has many local structures, and this is only one.", "method": "Plane-wave PAW DFT in our DFT code, with waves that fade out about a cutoff of 510 eV and end at 561, the one k-point (¼, ¼, ¼) and 0.01 eV of Gaussian smearing. The meta-GGA r²SCAN and the screened hybrid HSE06 each relaxed all the atoms, at a fixed lattice. The learned potential PET-MAD, which knows no charge, relaxed 72 starts near this site and proposed 15 forms. Rough neutral single points, and then the relaxed states' orbitals, suggested which charges could be stable with the Fermi level between about -1.5 and 2.7 eV on HSE06's scale below. No charge past ±4 was tried, nor past ±2 in a cell that differs from the clean one only by an O atom or an added H. r²SCAN relaxed the likeliest forms, and some that were built by rule, with the charge +3, +1, 0 or −1. In each charge that it held, it also relaxed any new form among the lowest two that another learned potential found from those forms and 32 or more distortions. That search had two rounds, whose starts and forms are counted together, repeats included. The second had more and other distortions, and handed up to twice as many forms to r²SCAN. HSE06 relaxed the lowest of them and further starts, with the charge +1, 0 or −1. Each charge's lowest state was then solved again, in every functional, with a free spin and a search for lower electronic states. A charge counts only if it stays at the defect. Its periodic images are removed by this study's own solution of Komsa and Pasquarello's model, with a Gaussian charge and a fitted dipole between layers of calculated permittivity, lined up at the far atoms. As a check, HSE06 relaxed each state again in a cell of twice the area, without that search. A layer's band edges are calculated apart, in the same functional on a k-mesh, and lined up by the potential at its inner atoms. They are the bulk material's, and lack a thin layer's confinement, though a monolayer's are those of the lone sheet. A crystal's have r²SCAN's shift from spin–orbit coupling, which nothing else has, and a glass's lie in the tails of its bands. No energy has vibrations or temperature.", "known_errors": "Against 10 measured levels of dangling bonds at Si and SiC under SiO₂, HSE06 was 0.58 eV off on average (28% of the gap). That failed our check, as it did no better between like cases than predicting no change. On Si its +1/0 levels were on average 0.31 eV too low (28%), and its 0/−1 levels 0.13 eV too high (12%). On SiC those of a C adatom over a second-layer C, which may not be the measured centre, were 2.01 eV too high (62%). Against 46 measured levels of main-group defects in bulk crystals, placed in the middle of such stacks' channels, HSE06 gave a value for 43, and was 0.13 eV off on average (7% of the gap). That missed our marks, but beat predicting no change between like cases. Against 24 measured levels of transition metals placed likewise, HSE06 was 0.18 eV off on average (13% of the gap). That passed our check. Against 9 measured levels in insulators, which are less surely assigned, HSE06 gave a value for 7, and was 0.54 eV off on average (8% of the insulator's calculated gap), mostly too low. That missed our marks, but beat predicting no change between like cases. Against 36 measured valence offsets at insulators, HSE06 was 0.73 eV off on average (36% of their size), mostly too low. That missed our marks, but beat predicting no change between like cases. HSE06's isotropic hyperfine couplings were a median of 22% from 9 measured ones. That missed our marks, but beat predicting no change between like cases. This stack's HSE06 barrier for holes from Si into amorphous Si₃N₄, as a mean over its interfaces, is 0.50 eV (26%) under the median of 5 laboratories' measurements. This stack's HSE06 barrier for electrons from the valence edge of Si into amorphous Si₃N₄, as a mean over its interfaces, is 0.13 eV (4%) under one laboratory's measurement. At the nitride's K centre (a dangling bond on Si with three N behind it), HSE06 had the neutral's spin on that Si, as measured, at 6 of 6 sites, and the measured negative U at 2 of 6 sites (with no value at 1). The mean of its two levels was 1.22 eV too low (27% of the gap). This is no independent check. A 4×4 k-mesh moved r²SCAN's formation energies of seven defects by up to 0.03 eV (about 1%) in a stack on Si that is 12 Å wide, and a Si vacancy's by 0.18 eV (about 5%) in one of 11 Å. The search for forms had one round unless the method says two, and it can miss a lower one, above all in a glass. After one round, a harder search put some charge over 0.1 eV lower in r²SCAN in 18 of 70 random defects, by 0.55 eV on average (19% of those formation energies) and up to 1.3. After two, a third round did so in 8 of 50 others, by 0.47 eV on average (23% of those formation energies) and up to 1.0. A state with fewer than two unpaired electrons had our DFT code's light search for lower electronic states, and its standard one lowered none of 180 such states. In 139 defects, VASP's r²SCAN levels on the same structures differed by 0.02 eV on average (0.8% of the first layer's HSE06 gap).", "notes": ["In HSE06's charge −1 one of the stack's own H atoms has left its bond (Si125–H126), which makes another defect. Its energy and levels include that reaction.", "The defect may have further levels in its own layer's wider gap, since a charge whose orbital lies in the bands of Si can't be kept on it here.", "At a level outside the gap of Si, one of the two charges would in time give its carrier to those bands. It stays at the defect here, since this thin cell's gap is wider or its own atoms hold it."], "conventions": "Edges, levels and orbitals count from each functional's own valence edge of Si, where that layer comes nearest to the defect. A formation energy has the Fermi level there, and exchanges atoms with N₂ molecules. Atoms keep their numbers in the clean stack. The near atoms' places count from the defect's centre, with z across the layers. Each is at its periodic image nearest that, so a bond may cross the cell's edge. An IAO charge is an atom's charge in our DFT code's intrinsic atomic orbitals. A distortion includes any shift of whole layers against each other, which so small a cell can exaggerate.", "the_site_in_the_clean_stack_in_HSE06": {"atoms": [{"atom": "N235", "bonds_angstrom": ["Si 1.744", "Si 1.758", "Si 1.840"], "bond_angles_degrees": [115.0, 115.6, 121.4], "iao_charge": -1.06}], "distances_between_its_neighbours_angstrom": [2.96, 3.04, 3.13]}, "band_edges_eV": {"HSE06": {"Si": {"valence": 0.0, "conduction": 1.13}, "amorphous Si₃N₄": {"valence": -1.48, "conduction": 2.96}}, "HISS": {"Si": {"valence": 0.0, "conduction": 1.41}, "amorphous Si₃N₄": {"valence": -1.77, "conduction": 3.51}}, "TASK": {"Si": {"valence": 0.0, "conduction": 1.0}, "amorphous Si₃N₄": {"valence": -1.37, "conduction": 3.14}}, "r²SCAN": {"Si": {"valence": 0.0, "conduction": 0.76}, "amorphous Si₃N₄": {"valence": -1.14, "conduction": 2.41}}, "G₀W₀ from HSE06, in the bulk crystal, on HSE06's scale, with no like correction to the defect's levels": {"known_error": "G₀W₀'s edges aren't shown to be better than the hybrids'. It has no vertex terms or vibrations, its gap of Si is 1.41 eV, or 26% over the 1.12 measured at room temperature, and a start from r²SCAN made seven crystals' gaps 6 to 15% narrower.", "Si": {"valence": -0.55, "conduction": 0.86}}}, "lowest held charges as the Fermi level rises through the gap of Si": {"HSE06": ["+1"], "HISS": ["+1"], "TASK": ["+1", "−1"], "r²SCAN": ["+1"]}, "charge_transition_levels": [{"charges": "+1/0", "eV": {"HSE06": 2.64, "HISS": 2.89, "TASK": 2.25, "r²SCAN": 2.13}, "against Si": {"over the conduction edge": ["HSE06", "HISS", "TASK", "r²SCAN"]}, "in_HSE06": {"both_charges_can_be_the_lowest": false, "mass_weighted_distortion_angstrom_root_u": 5.6, "note": "The two charges differ in their bonds, so the distortion and any relaxation energy include that rebonding, which may have a barrier.", "from the edges of Si, eV": {"over_valence": 2.64, "under_conduction": -1.52}, "from the edges of amorphous Si₃N₄, eV": {"over_valence": 4.13, "under_conduction": 0.32}, "at the fixed atoms of charge 0": {"vertical_level_eV": -0.14, "relaxation_energy_eV": 2.79}, "eV in a cell of twice the area": 2.6}}, {"charges": "+1/−1", "eV": {"HSE06": 1.23, "HISS": 1.43, "TASK": 0.85, "r²SCAN": 0.85}, "against Si": {"over the conduction edge": ["HSE06", "HISS", "r²SCAN"], "in the gap": ["TASK"]}, "in_HSE06": {"both_charges_can_be_the_lowest": true, "mass_weighted_distortion_angstrom_root_u": 11.1, "note": "The two charges differ in their bonds, so the distortion and any relaxation energy include that rebonding, which may have a barrier.", "from the edges of Si, eV": {"over_valence": 1.23, "under_conduction": -0.11}, "from the edges of amorphous Si₃N₄, eV": {"over_valence": 2.71, "under_conduction": 1.73}, "eV in a cell of twice the area": 1.23}}, {"charges": "0/−1", "eV": {"HSE06": -0.18, "HISS": -0.03, "TASK": -0.54, "r²SCAN": -0.43}, "against Si": {"under the valence edge": ["HSE06", "HISS", "TASK", "r²SCAN"]}, "in_HSE06": {"both_charges_can_be_the_lowest": false, "mass_weighted_distortion_angstrom_root_u": 9.3, "note": "The two charges differ in their bonds, so the distortion and any relaxation energy include that rebonding, which may have a barrier.", "from the edges of Si, eV": {"over_valence": -0.18, "under_conduction": 1.3}, "from the edges of amorphous Si₃N₄, eV": {"over_valence": 1.3, "under_conduction": 3.14}, "eV in a cell of twice the area": -0.14}}], "U = E(q+1) + E(q−1) − 2E(q), in eV, by q": {"0": {"HSE06": -2.82, "HISS": -2.92, "TASK": -2.79, "r²SCAN": -2.56}}, "charge_states": [{"charge": "+1", "formation_energy_eV": {"HSE06": 1.59, "HISS": 1.74, "r²SCAN": 2.18}, "in_HSE06": {"net_spin_moment_mu_B": 0, "atoms": [{"atom": "Si198", "bonds_angstrom": {"N265": 1.726, "N259": 1.755, "N275": 1.765, "Si206": 2.586}, "bond_angles_degrees": [87.4, 93.4, 103.3, 107.4, 108.9, 152.9], "iao_charge": 1.09, "iao_charge_in_the_clean_stack": 1.48}, {"atom": "Si206", "bonds_angstrom": {"N269": 1.75, "N228": 1.756, "N250": 1.784, "Si198": 2.586}, "bond_angles_degrees": [84.9, 89.4, 94.3, 101.6, 119.8, 138.5], "iao_charge": 1.09, "iao_charge_in_the_clean_stack": 1.46}, {"atom": "Si194", "bonds_angstrom": {"N238": 1.741, "N149": 1.769, "N262": 1.774, "N241": 1.807}, "bond_angles_degrees": [90.6, 101.7, 104.8, 111.1, 120.9, 123.0], "iao_charge": 1.47, "iao_charge_in_the_clean_stack": 1.46}], "distances_across_the_defect_angstrom": {"Si198–Si206": 2.59, "Si206–Si194": 3.99, "Si198–Si194": 4.08}, "new_bonds_angstrom": {"Si194–N241": 1.81, "Si198–Si206": 2.59}, "largest_move_of_a_host_atom_angstrom": {"within 5 Å": 1.02, "beyond": 0.58}, "included_correction_for_periodic_images_eV": 0.1, "near_atoms_angstrom": {"Si198": [-0.21, -1.46, 0.67], "Si206": [1.72, 0.14, 0.02], "N149": [0.08, 2.19, -0.33], "H150": [0.04, 1.92, -1.31], "N265": [-1.06, -0.73, 1.98], "H126": [0.28, 1.36, 2.21], "H121": [0.53, -1.91, -1.75], "Si194": [-1.6, 2.35, 0.21], "N259": [-1.68, -2.36, 0.32], "N269": [2.37, 1.24, 1.21], "N250": [2.78, -1.21, 0.49], "N228": [2.76, 0.45, -1.36], "N275": [0.88, -2.69, 1.31], "Si185": [-1.43, 0.68, 2.84], "N238": [-2.47, 1.77, -1.18], "Si125": [1.62, 0.94, 2.71], "N262": [-2.07, 1.95, 1.88], "N241": [-1.46, 4.15, 0.19]}}, "change of HSE06's formation energy in a cell of twice the area, eV": 0.06, "higher_forms_without_the_electronic_search": {"r²SCAN": [{"eV_higher": 0.2, "net_spin_moment_mu_B": 0, "new_bonds_angstrom": {"Si194–N241": 1.82, "Si198–Si206": 2.58}}]}}, {"charge": "0", "formation_energy_eV": {"HSE06": 4.23, "HISS": 4.63, "r²SCAN": 4.31}, "in_HSE06": {"net_spin_moment_mu_B": 1, "atoms": [{"atom": "Si198", "bonds_angstrom": {"N265": 1.735, "N259": 1.759, "N275": 1.785, "Si206": 2.589}, "bond_angles_degrees": [87.8, 91.6, 101.9, 105.3, 111.1, 153.2], "iao_charge": 1.05, "iao_charge_in_the_clean_stack": 1.48}, {"atom": "Si206", "bonds_angstrom": {"N269": 1.738, "N228": 1.755, "N250": 1.767, "Si198": 2.589}, "bond_angles_degrees": [87.0, 90.2, 96.6, 101.9, 117.8, 140.3], "iao_charge": 1.1, "iao_charge_in_the_clean_stack": 1.46}, {"atom": "Si194", "bonds_angstrom": {"N238": 1.744, "N149": 1.746, "N262": 1.81}, "bond_angles_degrees": [101.6, 118.7, 122.6], "iao_charge": 1.1, "iao_charge_in_the_clean_stack": 1.46}], "distances_across_the_defect_angstrom": {"Si198–Si206": 2.59, "Si198–Si194": 3.28, "Si206–Si194": 3.53}, "new_bonds_angstrom": {"Si198–Si206": 2.59}, "largest_move_of_a_host_atom_angstrom": {"within 5 Å": 0.37, "beyond": 0.26}, "hirshfeld_spins": {"Si194": 0.47, "Si198": 0.07, "N238": 0.07}, "hyperfine_couplings_MHz": [{"atom": "Si194", "isotope": "Si-29", "isotropic": -690.7, "principal_values": [-800.3, -636.1, -635.7]}, {"atom": "Si206", "isotope": "Si-29", "isotropic": -59.4, "principal_values": [-66.9, -55.8, -55.5]}, {"atom": "N238", "isotope": "N-14", "isotropic": 32.6, "principal_values": [29.0, 29.5, 39.3]}, {"atom": "N149", "isotope": "N-14", "isotropic": 26.9, "principal_values": [24.1, 24.4, 32.2]}], "localised_orbitals": [{"eV": 0.06, "spin": "up", "filling": 1.0, "share_on_the_near_atoms": 0.74, "largest_shares": {"Si194": 0.36, "N238": 0.09}}], "included_correction_for_periodic_images_eV": 0.0, "near_atoms_angstrom": {"Si198": [-0.23, -1.42, 0.69], "Si206": [1.75, 0.1, 0.01], "Si194": [-1.46, 1.58, 0.15], "N149": [0.0, 2.37, -0.39], "N265": [-1.04, -0.8, 2.09], "H150": [0.04, 2.18, -1.39], "H126": [0.26, 1.34, 2.22], "H121": [0.53, -1.88, -1.75], "N269": [2.32, 1.26, 1.17], "N259": [-1.68, -2.36, 0.35], "N275": [0.88, -2.67, 1.31], "N250": [2.81, -1.22, 0.5], "N228": [2.78, 0.44, -1.37], "Si185": [-1.44, 0.66, 2.87], "N238": [-2.48, 1.75, -1.25], "Si125": [1.62, 0.95, 2.69], "N262": [-2.05, 1.88, 1.83]}}, "change of HSE06's formation energy in a cell of twice the area, eV": 0.01}, {"charge": "−1", "formation_energy_eV": {"HSE06": 4.06, "HISS": 4.6, "r²SCAN": 3.88}, "in_HSE06": {"net_spin_moment_mu_B": 0, "atoms": [{"atom": "Si198", "bonds_angstrom": {"N259": 1.628, "N265": 1.77, "N275": 1.798, "Si206": 2.588}, "bond_angles_degrees": [88.2, 102.9, 107.0, 108.4, 113.6, 132.3], "iao_charge": 1.13, "iao_charge_in_the_clean_stack": 1.48}, {"atom": "Si206", "bonds_angstrom": {"N250": 1.746, "N269": 1.748, "N228": 1.772, "Si198": 2.588}, "bond_angles_degrees": [90.9, 92.0, 98.9, 100.4, 116.3, 143.5], "iao_charge": 1.0, "iao_charge_in_the_clean_stack": 1.46}, {"atom": "Si194", "bonds_angstrom": {"H126": 1.468, "N238": 1.717, "N149": 1.729, "N262": 1.793}, "bond_angles_degrees": [100.7, 101.5, 101.9, 103.9, 121.0, 124.5], "iao_charge": 1.28, "iao_charge_in_the_clean_stack": 1.46}, {"atom": "Si125", "bonds_angstrom": {"N269": 1.713, "N222": 1.75, "N267": 1.766, "Si185": 2.288}, "bond_angles_degrees": [94.2, 110.2, 110.7, 111.2, 113.8, 115.6], "iao_charge": 1.12, "iao_charge_in_the_clean_stack": 1.32}, {"atom": "H126", "bonds_angstrom": {"Si194": 1.468}, "iao_charge": -0.19, "iao_charge_in_the_clean_stack": -0.23}, {"atom": "Si183", "bonds_angstrom": {"N265": 1.716, "N141": 1.722, "N223": 1.728, "N242": 1.789}, "bond_angles_degrees": [97.9, 102.5, 105.9, 110.4, 112.3, 126.2], "iao_charge": 1.47, "iao_charge_in_the_clean_stack": 1.47}, {"atom": "N259", "bonds_angstrom": {"Si198": 1.628, "Si205": 1.645}, "bond_angles_degrees": [158.7], "iao_charge": -1.19, "iao_charge_in_the_clean_stack": -1.14}, {"atom": "Si185", "bonds_angstrom": {"N257": 1.747, "N262": 1.755, "N265": 1.764, "Si125": 2.288}, "bond_angles_degrees": [82.0, 99.0, 110.7, 113.4, 116.8, 130.4], "iao_charge": 1.05, "iao_charge_in_the_clean_stack": 1.46}], "distances_across_the_defect_angstrom": {"Si198–Si206": 2.59, "Si198–Si194": 3.58, "Si206–Si194": 3.71}, "new_bonds_angstrom": {"Si125–Si185": 2.29, "H126–Si194": 1.47, "Si183–N223": 1.73, "Si198–Si206": 2.59}, "broken_bonds_angstrom": {"Si125–H126": 3.62, "Si183–N259": 3.1, "Si185–N223": 2.81}, "largest_move_of_a_host_atom_angstrom": {"within 5 Å": 2.79, "beyond": 0.81}, "included_correction_for_periodic_images_eV": 0.09, "near_atoms_angstrom": {"H126": [-0.92, 0.43, -0.04], "Si198": [-0.24, -1.5, 0.65], "Si206": [1.78, -0.03, -0.01], "Si194": [-1.46, 1.8, -0.01], "H150": [0.73, 2.22, -0.58], "N265": [-0.99, -0.8, 2.09], "H121": [0.66, -1.81, -1.77], "N259": [-1.42, -2.19, -0.22], "N269": [2.15, 1.31, 1.05], "Si185": [-0.78, 0.9, 2.51], "N149": [-0.14, 2.71, -0.68], "N275": [0.93, -2.68, 1.35], "Si125": [1.51, 0.96, 2.6], "N228": [2.86, 0.39, -1.35], "N250": [2.92, -1.21, 0.57], "N262": [-1.92, 1.97, 1.71], "N238": [-2.56, 1.83, -1.32], "N222": [1.66, -0.7, 3.13], "Si183": [-2.5, -1.45, 2.59], "N141": [-3.63, -1.0, 1.37], "Si205": [-2.55, -3.3, -0.66], "N257": [-0.61, 1.09, 4.24], "N267": [2.05, 2.14, 3.8], "N223": [-2.72, -0.49, 4.0], "N242": [-2.78, -3.11, 3.2]}}, "change of HSE06's formation energy in a cell of twice the area, eV": 0.05, "higher_forms_without_the_electronic_search": {"r²SCAN": [{"eV_higher": 1.22, "net_spin_moment_mu_B": 0, "new_bonds_angstrom": {"Si194–Si198": 2.43, "Si198–Si206": 2.54}, "broken_bonds_angstrom": {"Si198–N275": 2.81}}, {"eV_higher": 1.28, "net_spin_moment_mu_B": 0, "new_bonds_angstrom": {"Si194–Si198": 2.42, "Si198–Si206": 2.55}, "broken_bonds_angstrom": {"Si198–N275": 2.76}}]}}], "to_add_to_HSE06's_formation_energies_eV": {"with N from amorphous Si₃N₄ that is in equilibrium with the element Si": -1.57}, "charges_tried_and_not_held": {"r²SCAN": {"+3": "a hole lay in the stack's own filled states, wholly or in part"}}, "agreement_of_the_functionals": {"formation_energies_of_one_sign": "3 of 3"}, "run_times": ["r²SCAN relaxation in our DFT code, 22 runs (279 to 280 atoms): 68 to 517 s each on 16 vCPUs (AMD EPYC, AMD EPYC 9755, Intel Xeon).", "search of the defect's forms with the learned potential PET-MAD, 2 runs (279 atoms): 697 to 899 s each on 16 vCPUs (AMD EPYC).", "r²SCAN single point with a search for lower states in our DFT code, 5 runs (279 to 280 atoms): 126 to 191 s each on 16 vCPUs (AMD EPYC, Intel Xeon).", "r²SCAN rough single points on the proposed forms in our DFT code, 4 runs (279 atoms): 67 to 168 s each on 16 vCPUs (AMD EPYC, Intel Xeon).", "relaxations with a learned potential, and not DFT, 6 runs (279 atoms): 7 to 18 s each on one shared H100.", "HSE06 relaxation in our DFT code, 4 runs (279 to 280 atoms): 313 to 1,717 s each on 16 vCPUs (AMD EPYC, AMD EPYC 9755).", "HSE06 single point with a search for lower states in our DFT code (280 atoms): 31 s on one H200.", "HSE06 single point with a search for lower states in our DFT code, 4 runs (279 atoms): 796 to 1,195 s each on 32 vCPUs (AMD EPYC, Intel Xeon).", "HISS single point with a search for lower states in our DFT code, 3 runs (279 atoms): 812 to 858 s each on 32 vCPUs (Intel Xeon).", "HISS single point with a search for lower states in our DFT code (280 atoms): 64 s on one H200.", "TASK single point with a search for lower states in our DFT code, 4 runs (279 to 280 atoms): 109 to 273 s each on 16 vCPUs (AMD EPYC, Intel Xeon).", "HSE06 relaxation in our DFT code (560 atoms): 37 s on one H200.", "HSE06 relaxation in our DFT code, 3 runs (559 atoms): 40 to 75 s each on one H100."]}